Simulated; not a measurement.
{"material": "amorphous Hf₅₁Sc₃₁Zr₁₈ oxynitride with 23% N", "family": "amorphous high-κ oxides", "design": {"base": "Hf", "second": "Zr", "second_percent": 18, "third": "Sc", "third_percent": 31, "fourth": null, "fourth_percent": 0, "nitrogen": 23}, "nominal_atomic_percent": {"Hf": 19.21, "N": 14.34, "O": 47.99, "Sc": 11.68, "Zr": 6.78}, "method": "One cell of this glass, which learned potentials quenched from the melt and DFT then relaxed. One cell's values scatter about the glass's. Springs kept the hot anions from pairing. So fast a quench leaves more disorder than a real glass has, and the composition may really crystallise or unmix. VASP then calculated the cells in r²SCAN+rVV10 at one k-point, without spin. A cell counts as relaxed if no force is over 0.15 eV/Å. A learned potential proposes how the ions follow a strain or a field, and directions in which it slides are pinned. That can leave one cell's modulus a fifth too high. The moduli are Voigt's averages, an upper bound. Neighbours are counted within 1.32 times the cation's usual distance to its three nearest anions, and their means are over the cations. The mean bond length averages each kind of bond's median. The formation energy is from the elements' crystals and molecules, whose runs had their own cutoff and k-meshes, with no correction. The electrons' responses are plain r²SCAN's. The spectrum is of independent electrons on a finer mesh, with the empty bands raised by HSE06's shift. Tauc's line is fitted where α is 30,000 to 200,000 per cm, and no gap is given where it ends well below the cells' lowest transitions. The index is at 633 nm, from ε∞ in a finite field, with that spectrum's dispersion.", "check_against_measurements": {"summary": "Against measurements on dense films and bulk glasses of oxides and oxynitrides, this method's mean error, and its root-mean-square error in a change, were: density 1% low and 5% (45 cases); Young's modulus 18% low and 21% (29 cases); index 1% high and 3% (34 cases); dielectric constant κ 3% low and 37% (76 cases); Tauc gap 13% low and 23% (31 cases, and 1 with no value). Over amorphous materials of all sorts, they were 1% high and 2% for 50 bond lengths, and 1% high and 13% for 53 coordination numbers. No formation energy or thermal conductivity was compared.", "properties": {"density": {"bar": "met", "least_change_taken_as_resolved": "12%"}, "Young's modulus": {"bar": "missed, with an error in a change of 21% (23% among films), against a bar of 11% and 64% for predicting no change", "least_change_taken_as_resolved": "26%"}, "refractive index": {"bar": "missed, with an error in a change of 4.1% among films, against a bar of 3.5% and 19% for predicting no change", "least_change_taken_as_resolved": "7%"}, "dielectric constant κ": {"bar": "missed, with an error in a change of 37% (45% among films), against a bar of 15% and 90% for predicting no change", "least_change_taken_as_resolved": "57%"}, "Tauc gap": {"bar": "missed, with an error in a change of 23%, against a bar of 9% and 39% for predicting no change", "least_change_taken_as_resolved": "26%"}, "mean bond length": {"bar": "missed, with an error in a change of 2.7% among films, against a bar of 2% and 22% for predicting no change", "least_change_taken_as_resolved": "4%"}, "mean coordination number": {"bar": "missed, with an error in a change of 13% (15% among films), against a bar of 10% and 69% for predicting no change", "least_change_taken_as_resolved": "17%"}}}, "atoms_in_the_cell": {"Hf": 20, "N": 15, "O": 48, "Sc": 11, "Zr": 7}, "density_g_per_cm3": 7.54, "youngs_modulus_gpa": 154.266, "mean_coordination": 6.053, "mean_bond_length_angstrom": 2.126, "formation_energy_ev_per_atom": -3.247, "static_dielectric_constant": 22.814, "refractive_index": 2.311, "tauc_gap_ev": 3.677, "bulk_modulus_gpa": 133.215, "shear_modulus_gpa": 59.015, "electronic_dielectric_constant": 5.083, "hse06_gap_between_levels_at_gamma_ev": 3.83, "failures": [], "structure_from_the_learned_potential": {"cubic_cell_side_angstrom": 10.78, "positions_angstrom": {"Hf": [[5.643, 9.527, 2.876], [0.822, 0.211, 7.459], [8.922, 9.312, 8.071], [5.347, 5.585, 7.686], [10.263, 6.082, 0.781], [1.141, 8.611, 5.294], [3.287, 10.759, 10.712], [5.74, 0.08, 8.912], [4.019, 6.759, 5.062], [2.871, 5.554, 9.855], [0.828, 5.293, 4.111], [8.496, 6.232, 8.507], [9.611, 3.079, 2.65], [1.776, 0.65, 2.642], [9.345, 0.233, 5.1], [7.143, 6.525, 2.836], [0.286, 9.104, 10.321], [1.539, 3.554, 1.342], [5.401, 7.497, 10.649], [0.968, 5.932, 7.187]], "N": [[4.309, 4.922, 5.944], [10.738, 2.506, 0.479], [0.997, 5.002, 10.676], [9.652, 7.855, 9.348], [3.606, 6.824, 0.828], [7.233, 4.923, 7.27], [10.049, 4.903, 7.764], [6.078, 1.834, 7.995], [10.387, 9.41, 6.51], [1.596, 4.188, 5.679], [0.045, 6.784, 5.333], [3.934, 1.9, 6.182], [10.768, 4.823, 2.292], [4.337, 4.209, 8.878], [0.173, 1.165, 5.772]], "O": [[6.656, 3.358, 9.99], [3.37, 4.07, 0.479], [1.054, 2.205, 8.088], [5.198, 7.391, 6.595], [9.748, 10.088, 0.774], [5.553, 3.189, 1.697], [9.821, 3.982, 4.616], [1.877, 4.521, 8.326], [8.179, 2.307, 1.302], [6.168, 2.946, 4.549], [6.503, 8.259, 1.471], [7.508, 10.158, 9.223], [1.942, 9.691, 3.758], [2.45, 7.389, 6.346], [1.951, 9.85, 9.242], [8.572, 1.597, 3.752], [2.703, 4.356, 3.059], [1.668, 9.961, 1.044], [7.121, 10.71, 2.155], [7.736, 10.473, 6.226], [5.183, 10.281, 6.907], [7.883, 6.163, 4.685], [5.165, 6.27, 3.448], [2.33, 9.918, 6.556], [1.627, 7.13, 8.791], [7.86, 4.435, 2.775], [3.48, 1.407, 9.209], [5.262, 0.751, 0.018], [4.0, 9.592, 1.705], [4.172, 6.876, 8.945], [5.66, 0.394, 4.181], [0.738, 7.664, 0.992], [0.643, 2.206, 3.013], [4.552, 8.855, 4.543], [10.272, 10.621, 9.036], [3.185, 1.378, 3.766], [6.164, 5.786, 1.05], [9.248, 2.323, 9.038], [8.022, 7.804, 6.981], [8.181, 2.442, 6.291], [8.899, 7.188, 2.0], [9.736, 9.422, 3.876], [4.518, 9.271, 9.667], [8.901, 5.105, 10.339], [2.251, 7.001, 3.718], [7.183, 8.482, 3.954], [2.672, 1.592, 1.091], [6.658, 6.711, 9.29]], "Sc": [[6.264, 8.903, 5.912], [3.078, 8.423, 8.15], [3.667, 0.027, 5.225], [7.368, 4.197, 0.739], [8.592, 9.235, 2.129], [7.767, 4.218, 5.159], [4.386, 5.104, 1.92], [9.008, 7.727, 5.164], [4.814, 2.747, 10.465], [10.63, 3.086, 6.247], [9.331, 1.181, 10.688]], "Zr": [[0.066, 3.642, 9.356], [3.169, 2.875, 7.845], [6.23, 1.422, 6.043], [2.479, 8.134, 1.984], [6.662, 1.858, 2.792], [3.434, 3.39, 4.829], [7.622, 3.124, 8.216]]}}, "structure_relaxed_by_dft": {"cubic_cell_side_angstrom": 10.775, "positions_angstrom": {"Hf": [[5.648, 9.512, 2.875], [0.843, 0.2, 7.462], [8.911, 9.32, 8.064], [5.342, 5.568, 7.685], [10.263, 6.091, 0.767], [1.154, 8.606, 5.278], [3.288, 10.752, 10.705], [5.718, 0.09, 8.897], [4.008, 6.756, 5.071], [2.866, 5.55, 9.858], [0.804, 5.283, 4.114], [8.486, 6.234, 8.506], [9.608, 3.078, 2.636], [1.783, 0.659, 2.624], [9.364, 0.235, 5.086], [7.14, 6.513, 2.84], [0.296, 9.102, 10.3], [1.544, 3.55, 1.35], [5.401, 7.49, 10.644], [0.956, 5.938, 7.202]], "N": [[4.309, 4.921, 5.944], [10.723, 2.485, 0.487], [0.997, 4.978, 10.672], [9.638, 7.853, 9.338], [3.614, 6.832, 0.84], [7.241, 4.907, 7.252], [10.039, 4.891, 7.78], [6.081, 1.837, 7.956], [10.377, 9.416, 6.494], [1.59, 4.202, 5.7], [0.041, 6.781, 5.35], [3.897, 1.877, 6.178], [10.75, 4.822, 2.279], [4.327, 4.2, 8.899], [0.199, 1.172, 5.77]], "O": [[6.65, 3.346, 9.989], [3.368, 4.083, 0.494], [1.063, 2.187, 8.096], [5.195, 7.375, 6.601], [9.749, 10.074, 0.766], [5.548, 3.211, 1.7], [9.825, 3.995, 4.612], [1.873, 4.522, 8.323], [8.166, 2.312, 1.305], [6.173, 2.937, 4.55], [6.498, 8.26, 1.463], [7.501, 10.194, 9.208], [1.947, 9.708, 3.752], [2.448, 7.373, 6.367], [1.958, 9.853, 9.23], [8.558, 1.606, 3.764], [2.687, 4.369, 3.069], [1.667, 9.966, 1.032], [7.125, 10.7, 2.153], [7.736, 10.463, 6.192], [5.195, 10.282, 6.893], [7.887, 6.168, 4.69], [5.168, 6.268, 3.458], [2.333, 9.895, 6.543], [1.626, 7.143, 8.81], [7.853, 4.441, 2.765], [3.504, 1.383, 9.185], [5.26, 0.761, 0.025], [3.995, 9.606, 1.714], [4.172, 6.863, 8.941], [5.645, 0.381, 4.172], [0.747, 7.662, 0.98], [0.639, 2.204, 3.009], [4.551, 8.834, 4.541], [10.269, 10.606, 9.018], [3.185, 1.403, 3.748], [6.152, 5.795, 1.043], [9.248, 2.3, 9.033], [8.007, 7.806, 6.987], [8.222, 2.441, 6.291], [8.891, 7.179, 1.987], [9.742, 9.415, 3.858], [4.518, 9.262, 9.661], [8.894, 5.106, 10.34], [2.227, 7.021, 3.743], [7.175, 8.471, 3.943], [2.693, 1.604, 1.082], [6.651, 6.677, 9.288]], "Sc": [[6.256, 8.879, 5.912], [3.084, 8.41, 8.15], [3.653, 0.038, 5.201], [7.361, 4.209, 0.729], [8.591, 9.219, 2.112], [7.757, 4.23, 5.171], [4.391, 5.093, 1.94], [9.011, 7.738, 5.171], [4.796, 2.755, 10.49], [10.6, 3.081, 6.242], [9.308, 1.167, 10.687]], "Zr": [[0.063, 3.626, 9.354], [3.166, 2.872, 7.847], [6.256, 1.401, 6.022], [2.473, 8.138, 1.99], [6.657, 1.854, 2.78], [3.415, 3.386, 4.845], [7.627, 3.114, 8.219]]}}, "run_times": ["melt and quench on the learned potential PET-MAD-S 1.6 (with VASP's single points, to correct its pressure), 6 runs (98 to 101 atoms): 7,275 to 9,758 s each on 4 vCPUs (AMD EPYC).", "r²SCAN+rVV10 relaxation in VASP, 6 runs (98 to 101 atoms): 440 to 1,708 s each on 16 vCPUs (AMD EPYC, Intel Xeon).", "r²SCAN response to a field in VASP, 4 runs (98 to 101 atoms): 1,385 to 3,046 s each on 16 vCPUs (AMD EPYC, Intel Xeon).", "r²SCAN+rVV10 force constants in VASP, 4 runs (98 to 101 atoms): 585 to 1,806 s each on 16 vCPUs (Intel Xeon).", "r²SCAN+rVV10 elastic constants in VASP, 6 runs (98 to 101 atoms): 828 to 1,172 s each on 16 vCPUs (AMD EPYC, Intel Xeon).", "HSE06 levels in VASP, 4 runs (98 to 101 atoms): 299 to 512 s each on 16 vCPUs (AMD EPYC).", "r²SCAN optical spectrum in VASP, 4 runs (98 to 101 atoms): 768 to 1,281 s each on 16 vCPUs (AMD EPYC, Intel Xeon)."]}